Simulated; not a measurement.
{"subject": "A step of wet etching: the Zr–O bond of ZrF₃–OZr(OH)₃, attacked in water by HCl, with 3 further water molecules", "context": "The cluster is a free molecule that stands for one site of ZrO₂, with no lattice to hold it. A metal starts with at most four neighbours here, fewer than it has in many solids, and so may react far more easily than its film. Its levels include its uptake of water, which is taken to be fast, so they aren't like for like with a nonmetal's. It can take up only the case's own few waters, which it shares with any second metal, so it may still have too few. The etchant is met in hydrochloric acid and the SC-2 clean. Clusters and etchants are crossed systematically, so this needn't be a workable etch, and one step's rate isn't a film's etch rate.", "cluster_smiles": "[OH][Zr]([OH])([OH])[O:2][Zr:1]([F])([F])[F]", "etchant_smiles": "[ClH:3]", "numbered_atoms": "1 is the centre, 2 leaves it, and 3 or an atom like it attacks. Protons on N, O, S and halogens are free to move, so the names are of the starting forms.", "total_charge": 0, "method": {"search": "A learned potential (OrbMol-v2), with a correction for the solvent that we fitted to DFT, searched at random for the complexes, intermediates and saddles, with protons passing directly or by way of the other molecules. It kept only paths on which the named etchant breaks the named bond, though a water may bind the centre too, and which leave the cluster's other bonds whole. So an attack by another of the molecules, on another bond or on a capping group may be faster. It also left out structures with a further bridge to a metal, which can be much lower. Most of that search ran on a quicker network that we taught to copy the potential, which then refined the lowest. A second search tried more of the waters on each metal, and other ways of sharing them and their protons, at the minima and saddles of the likelier paths, and a third did so again at those that then seemed to decide the barrier. DFT converged those that seemed clearly lower, and ωB97M-V chose among them. B3LYP-D4 binds each of a metal's ligands about 10 kJ/mol more weakly than ωB97M-V. That, and its liking for H₃O⁺, were then allowed for in choosing those forms, the paths and the side wells. All structures are closed shells, so no path by way of radicals, or of the solid's own electrons and holes, was searched.", "structures_and_vibrations": "B3LYP-D4 in PySCF, in a C-PCM continuum of water with SMD's radii (but at least 2 Å for metals), then converged the lowest candidates, followed each saddle downhill to both its ends by relaxations in short steps, and gave the vibrations, by differences of its forces. Its basis is def2-SVP on H to F, and def2-TZVP on heavier atoms without the main groups' f functions, with diffuse functions on N, chalcogens and halogens. Every structure, vibration and energy here is from DFT or beyond. ", "energies": "Final energies are single points by PySCF, in the def2-TZVPD basis with density fitting, in SMD's continuum of water at 25 °C, with SMD18's radii for Br and I and at least 2 Å for each metal. Elements past Kr have def2's scalar-relativistic core potentials, and there is no other relativity, no spin–orbit coupling and no counterpoise correction. The second continuum is C-PCM, with 1.2 times the van der Waals radii (1.32 Å for H, and at least 2.4 Å for metals) and no surface tensions. The values in a vacuum are on the same structures. There most ions with two or more negative charges don't bind their last electrons, which only the basis holds in. CCSD(T) is a composite estimate of its basis limit in a vacuum, with ωB97M-V's solvation energy added: Hartree–Fock in quadruple zeta, MP2's correlation extrapolated from triple and quadruple zeta (both by PySCF), and Psi4's DLPNO-CCSD(T) less its local MP2 in triple zeta, with its normal cut-offs, but for a tight one on pairs and looser ones on triples. The bases are jun-cc-pV(n+d)Z for H, B to F and Al to Cl, cc-pwCVnZ for the d block, and aug-cc-pwCVnZ less its highest diffuse shell for the heavier p block, with core potentials from Cu on. The d block's outer cores and the heavier p block's d shells are correlated, and other cores are frozen. On 14 small reactions of ours, the local approximation was 0.014 eV (0.6% of their mean size) from canonical CCSD(T) on average, and at most 0.04 eV (3%), and bound every complex a little too weakly.", "charges_and_bond_orders": "Charges, Wiberg's bond orders (both in intrinsic atomic orbitals) and frontier levels are ωB97M-V's in SMD. Atoms are numbered by their lines in that point's own structure, and angles are in degrees.", "free_energies": "A free energy adds to each method's energy the zero-point and thermal terms of a rigid rotor and harmonic oscillator, with Grimme's free-rotor entropy for soft modes, at 1 mol/L. Each state is the lowest arrangement that was found for it, with no symmetry number or entropy of conformers, so values are for one bond. Changes of conformer and of hydrogen bonds, the moves of protons away from an intermediate's centre or within the reactants' and products' complexes, and a metal's uptake of water are all taken to be fast.", "barriers_and_rates": "The barrier is the largest rise in free energy along the path, from the separate reactants, their complex, or any intermediate that is reached before that rise's top. B3LYP-D4, with estimated thermal terms, judges which minima off the path are so reached. But where such a minimum seemed deep enough to raise the barrier, and its way in lay within about 30 kJ/mol of that top, ωB97M-V at 25 °C settles it for all methods. Every method's barrier is along the path that is lowest by ωB97M-V, which needn't be its own lowest. Rates are Eyring's, with no tunnelling or recrossing. The continuum is that of pure water at 25 °C at every temperature, which is a rough stand-in for a hot or concentrated bath, and its own entropy is counted in the energy. Bringing molecules together costs a gas's entropy here, so a barrier from the separate reactants probably grows too fast with temperature, by roughly 15 kJ/mol in 100 K, and these rates give no reliable activation energy."}, "known_errors": "These calculations missed their check against measurements, in every method. On 31 measured rates of molecules in water, ωB97M-V's barriers are 13 kJ/mol (17%) off on average, which is over a hundredfold in rate. It orders 49 of 53 clearly different pairs of molecules' rates rightly, but its differences are about as far off as the measured ones are large. Against 19 etch rates of Si, Ge and their compounds, each taken as one site's barrier, it's 27 kJ/mol (30%) off, and orders only 16 of 21 clear pairs rightly, so it doesn't predict selectivities. Its 22 activation energies are 30 kJ/mol (51%) too low on average. No molecule tested an oxidation, fluoride's attack on Si, or any bond of Si or Ge but Si–O, and nothing tested HfO₂, ZrO₂, a low-k film or any III–V compound but AlN. For metals, ωB97M-V's barriers are 15 kJ/mol (29%) too low on average for eight exchanges on dissolved Al and Ga. Against nine etch rates of metals' oxides they are 44 (54%) too low, and order only 8 of 14 clear pairs rightly. In our own tests, three new searches in place of the one, with an earlier and less thorough way of following them up, moved 102 barriers by 4 kJ/mol (6%) on average, 13 of them by over 10, and by at most 26. Converging and vibrating the structures again in a triple-zeta basis on every atom moved 21 smaller cases' barriers by 1.2 kJ/mol (1.4%) on average, and by at most 4. The forces leave out the grid's response. Adding it, on a finer grid, moved 34 structures' free energies by 0.3 kJ/mol on average (0.4% of a typical barrier), and by at most 3.", "separate_reactants": {"about": "The zero of every level is the cluster alone at 1 mol/L, and the etchant together with its waters at 1 mol/L, each in the continuum. That leaves out the coming together of Cl⁻ and H₃O⁺ from a dilute bath, whose free energy is +22 kJ/mol by ωB97M-V at 1 mol/L, from three waters round each. Its metal has taken up no more water there, so the other levels include any that it then binds.", "cluster": {"centre": "Zr6", "centre's_charge": 2.01, "centre's_neighbours": [{"atoms": "Zr6–O5", "group": "O(Zr), which leaves", "length_ang": 1.915, "bond_order": 1.05, "charge": -0.82, "hydrogen_bonds_accepted": 0}, {"atoms": "Zr6–F7", "group": "F", "length_ang": 1.956, "bond_order": 0.74, "charge": -0.56, "hydrogen_bonds_accepted": 0, "angle_from_the_leaving_atom": 107}, {"atoms": "Zr6–F8", "group": "F", "length_ang": 1.956, "bond_order": 0.73, "charge": -0.56, "hydrogen_bonds_accepted": 0, "angle_from_the_leaving_atom": 108}, {"atoms": "Zr6–F9", "group": "F", "length_ang": 1.955, "bond_order": 0.73, "charge": -0.56, "hydrogen_bonds_accepted": 0, "angle_from_the_leaving_atom": 108}], "highest_filled_eV": -11.29, "lowest_empty_eV": 0.469, "imaginary_modes_counted_as_real_per_cm": ["26i"]}, "etchant_with_its_waters": {"molecules": "Cl⁻ + H₃O⁺ + 2 H₂O", "highest_filled_eV": -9.665}}, "mechanism": "binding first: the metal takes a new group, beside its waters or in place of one, and the bond breaks afterwards", "lowest_path_found": [{"point": "the reactants' complex", "molecules": "Zr₂H₁₀O₇F₃⁺ + Cl⁻", "free_energy_at_25_C_kJ_per_mol": {"ωB97M-V": -111.7, "PBE0-D3(BJ)": -87.7, "r²SCAN-D4": -102.1, "LC-ωPBE-D3(BJ)": -103.9, "ωB97M-V in C-PCM": -142.8}, "energy_without_thermal_terms_by_ωB97M-V_kJ_per_mol": -182.9, "centre": "Zr6", "centre's_charge": 1.85, "centre's_neighbours": [{"atoms": "Zr6–O5", "group": "O(Zr), which leaves", "length_ang": 2.025, "bond_order": 0.75, "charge": -0.81, "hydrogen_bonds_accepted": 0}, {"atoms": "Zr6–F7", "group": "F", "length_ang": 2.009, "bond_order": 0.62, "charge": -0.61, "hydrogen_bonds_accepted": 0, "angle_from_the_leaving_atom": 158}, {"atoms": "Zr6–F8", "group": "F", "length_ang": 1.979, "bond_order": 0.7, "charge": -0.57, "hydrogen_bonds_accepted": 0, "angle_from_the_leaving_atom": 98}, {"atoms": "Zr6–F9", "group": "F", "length_ang": 1.98, "bond_order": 0.7, "charge": -0.57, "hydrogen_bonds_accepted": 0, "angle_from_the_leaving_atom": 99}, {"atoms": "Zr6–O12", "group": "OH₂", "length_ang": 2.282, "bond_order": 0.33, "charge": -0.72, "hydrogen_bonds_accepted": 0, "angle_from_the_leaving_atom": 84}, {"atoms": "Zr6–O13", "group": "OH₂", "length_ang": 2.282, "bond_order": 0.34, "charge": -0.72, "hydrogen_bonds_accepted": 0, "angle_from_the_leaving_atom": 84}]}, {"point": "saddle 1", "what": "Between the two ends of its descents, Zr6–Cl10 forms.", "unstable_mode_per_cm": "58i", "that_mode_mostly_changes": ["Zr6–Cl10"], "free_energy_at_25_C_kJ_per_mol": {"ωB97M-V": -85.5, "PBE0-D3(BJ)": -56.0, "r²SCAN-D4": -71.4, "LC-ωPBE-D3(BJ)": -79.0, "ωB97M-V in C-PCM": -107.8}, "energy_without_thermal_terms_by_ωB97M-V_kJ_per_mol": -158.3, "centre": "Zr6", "centre's_charge": 1.96, "centre's_neighbours": [{"atoms": "Zr6–O5", "group": "OH(Zr), which leaves", "length_ang": 2.07, "bond_order": 0.62, "charge": -0.8, "hydrogen_bonds_accepted": 0}, {"atoms": "Zr6–F7", "group": "F", "length_ang": 1.963, "bond_order": 0.74, "charge": -0.55, "hydrogen_bonds_accepted": 0, "angle_from_the_leaving_atom": 96}, {"atoms": "Zr6–F8", "group": "F", "length_ang": 1.95, "bond_order": 0.75, "charge": -0.55, "hydrogen_bonds_accepted": 0, "angle_from_the_leaving_atom": 130}, {"atoms": "Zr6–F9", "group": "F", "length_ang": 1.947, "bond_order": 0.77, "charge": -0.54, "hydrogen_bonds_accepted": 0, "angle_from_the_leaving_atom": 115}, {"atoms": "Zr6–Cl10", "group": "Cl", "length_ang": 3.639, "bond_order": 0.09, "charge": -0.74, "hydrogen_bonds_accepted": 2, "angle_from_the_leaving_atom": 73}, {"atoms": "Zr6–O12", "group": "OH₂", "length_ang": 2.236, "bond_order": 0.37, "charge": -0.73, "hydrogen_bonds_accepted": 0, "angle_from_the_leaving_atom": 81}]}, {"point": "intermediate 1", "what": "an intermediate with the bond whole, and a new group other than water on the metal", "molecules": "Zr₂H₁₀O₇ClF₃", "free_energy_at_25_C_kJ_per_mol": {"ωB97M-V": -137.9, "PBE0-D3(BJ)": -101.8, "r²SCAN-D4": -120.3, "LC-ωPBE-D3(BJ)": -129.2, "ωB97M-V in C-PCM": -185.7}, "energy_without_thermal_terms_by_ωB97M-V_kJ_per_mol": -202.9, "centre": "Zr6", "centre's_charge": 1.76, "centre's_neighbours": [{"atoms": "Zr6–O5", "group": "OH(Zr), which leaves", "length_ang": 2.128, "bond_order": 0.53, "charge": -0.81, "hydrogen_bonds_accepted": 0}, {"atoms": "Zr6–F7", "group": "F", "length_ang": 1.988, "bond_order": 0.68, "charge": -0.58, "hydrogen_bonds_accepted": 0, "angle_from_the_leaving_atom": 88}, {"atoms": "Zr6–F8", "group": "F", "length_ang": 2.041, "bond_order": 0.56, "charge": -0.58, "hydrogen_bonds_accepted": 1, "angle_from_the_leaving_atom": 86}, {"atoms": "Zr6–F9", "group": "F", "length_ang": 1.974, "bond_order": 0.72, "charge": -0.56, "hydrogen_bonds_accepted": 0, "angle_from_the_leaving_atom": 98}, {"atoms": "Zr6–Cl10", "group": "Cl", "length_ang": 2.502, "bond_order": 0.71, "charge": -0.54, "hydrogen_bonds_accepted": 0, "angle_from_the_leaving_atom": 166}, {"atoms": "Zr6–O12", "group": "OH₂", "length_ang": 2.235, "bond_order": 0.37, "charge": -0.73, "hydrogen_bonds_accepted": 0, "angle_from_the_leaving_atom": 83}]}, {"point": "saddle 2", "what": "Between the two ends of its descents, Zr6–O5 breaks.", "unstable_mode_per_cm": "74i", "that_mode_mostly_changes": ["O5–Zr6"], "free_energy_at_25_C_kJ_per_mol": {"ωB97M-V": -80.6, "PBE0-D3(BJ)": -50.5, "r²SCAN-D4": -66.7, "LC-ωPBE-D3(BJ)": -71.9, "ωB97M-V in C-PCM": -121.4}, "energy_without_thermal_terms_by_ωB97M-V_kJ_per_mol": -142.1, "centre": "Zr6", "centre's_charge": 1.82, "centre's_neighbours": [{"atoms": "Zr6–O5", "group": "OH(Zr), which leaves", "length_ang": 3.219, "bond_order": 0.06, "charge": -0.84, "hydrogen_bonds_accepted": 0}, {"atoms": "Zr6–F7", "group": "F", "length_ang": 1.95, "bond_order": 0.77, "charge": -0.54, "hydrogen_bonds_accepted": 0, "angle_from_the_leaving_atom": 172}, {"atoms": "Zr6–F8", "group": "F", "length_ang": 2.022, "bond_order": 0.58, "charge": -0.56, "hydrogen_bonds_accepted": 1, "angle_from_the_leaving_atom": 83}, {"atoms": "Zr6–F9", "group": "F", "length_ang": 1.984, "bond_order": 0.66, "charge": -0.57, "hydrogen_bonds_accepted": 1, "angle_from_the_leaving_atom": 60}, {"atoms": "Zr6–Cl10", "group": "Cl", "length_ang": 2.504, "bond_order": 0.7, "charge": -0.56, "hydrogen_bonds_accepted": 0, "angle_from_the_leaving_atom": 90}, {"atoms": "Zr6–O12", "group": "OH", "length_ang": 2.023, "bond_order": 0.74, "charge": -0.83, "hydrogen_bonds_accepted": 1, "angle_from_the_leaving_atom": 74}]}, {"point": "the products' complex", "molecules": "ZrH₄O₂ClF₃ + ZrH₆O₅", "free_energy_at_25_C_kJ_per_mol": {"ωB97M-V": -93.9, "PBE0-D3(BJ)": -69.4, "r²SCAN-D4": -82.8, "LC-ωPBE-D3(BJ)": -89.2, "ωB97M-V in C-PCM": -137.7}, "energy_without_thermal_terms_by_ωB97M-V_kJ_per_mol": -159.0, "centre": "Zr6", "centre's_charge": 1.78, "centre's_neighbours": [{"atoms": "Zr6–O5", "group": "OH(Zr), which leaves", "length_ang": 4.31, "bond_order": 0, "charge": -0.84, "hydrogen_bonds_accepted": 1}, {"atoms": "Zr6–F7", "group": "F", "length_ang": 1.968, "bond_order": 0.73, "charge": -0.55, "hydrogen_bonds_accepted": 0}, {"atoms": "Zr6–F8", "group": "F", "length_ang": 1.965, "bond_order": 0.73, "charge": -0.55, "hydrogen_bonds_accepted": 0}, {"atoms": "Zr6–F9", "group": "F", "length_ang": 2.011, "bond_order": 0.6, "charge": -0.55, "hydrogen_bonds_accepted": 1}, {"atoms": "Zr6–Cl10", "group": "Cl", "length_ang": 2.498, "bond_order": 0.7, "charge": -0.55, "hydrogen_bonds_accepted": 0}, {"atoms": "Zr6–O12", "group": "OH₂", "length_ang": 2.22, "bond_order": 0.39, "charge": -0.73, "hydrogen_bonds_accepted": 0}, {"atoms": "Zr6–O13", "group": "OH₂", "length_ang": 2.211, "bond_order": 0.4, "charge": -0.72, "hydrogen_bonds_accepted": 0}]}], "barrier": {"at_25_C_kJ_per_mol": {"ωB97M-V": 60.8, "PBE0-D3(BJ)": 54.4, "r²SCAN-D4": 57.5, "LC-ωPBE-D3(BJ)": 57.7, "ωB97M-V in C-PCM": 82.8}, "range_over_the_methods_kJ_per_mol": 28.4, "that_range_as_percent_of_ωB97M-V's_barrier": 47, "by_ωB97M-V_it_runs": "from intermediate 2, a side well that is reached more easily than that top, to saddle 2", "its_parts_by_ωB97M-V_kJ_per_mol": {"energy_in_a_vacuum": -58.1, "the_continuum": 124.0, "zero_point_energy": -6.4, "thermal_enthalpy": -1.1, "minus_T_times_entropy": 2.4}, "the_same_rise_by_the_structures'_B3LYP-D4_kJ_per_mol": 60.9}, "rates": [{"celsius": 25, "barrier_by_ωB97M-V_kJ_per_mol": 60.8, "log10_of_the_rate_per_second_with_1_mol_per_L_of_etchant_with_its_parts_together": {"ωB97M-V": 2.1, "PBE0-D3(BJ)": 3.3, "r²SCAN-D4": 2.7, "LC-ωPBE-D3(BJ)": 2.7, "ωB97M-V in C-PCM": -1.7}}, {"celsius": 80, "barrier_by_ωB97M-V_kJ_per_mol": 61.3, "log10_of_the_rate_per_second_with_1_mol_per_L_of_etchant_with_its_parts_together": {"ωB97M-V": 3.8, "PBE0-D3(BJ)": 4.7, "r²SCAN-D4": 4.3, "LC-ωPBE-D3(BJ)": 4.3, "ωB97M-V in C-PCM": 0.3}}], "other_minima": [{"point": "intermediate 2", "what": "an intermediate with the bond whole, and a new group other than water on the metal", "molecules": "Zr₂H₁₀O₇ClF₃", "free_energy_at_25_C_kJ_per_mol": {"ωB97M-V": -141.3, "PBE0-D3(BJ)": -104.9, "r²SCAN-D4": -124.2, "LC-ωPBE-D3(BJ)": -129.6, "ωB97M-V in C-PCM": -190.6}, "energy_without_thermal_terms_by_ωB97M-V_kJ_per_mol": -208.1, "centre": "Zr6", "centre's_charge": 1.72, "centre's_neighbours": [{"atoms": "Zr6–O5", "group": "O(Zr), which leaves", "length_ang": 1.993, "bond_order": 0.83, "charge": -0.8, "hydrogen_bonds_accepted": 0}, {"atoms": "Zr6–F7", "group": "F", "length_ang": 2.003, "bond_order": 0.65, "charge": -0.6, "hydrogen_bonds_accepted": 0, "angle_from_the_leaving_atom": 94}, {"atoms": "Zr6–F8", "group": "F", "length_ang": 1.986, "bond_order": 0.69, "charge": -0.58, "hydrogen_bonds_accepted": 0, "angle_from_the_leaving_atom": 101}, {"atoms": "Zr6–F9", "group": "F", "length_ang": 2.068, "bond_order": 0.51, "charge": -0.6, "hydrogen_bonds_accepted": 1, "angle_from_the_leaving_atom": 90}, {"atoms": "Zr6–Cl10", "group": "Cl", "length_ang": 2.583, "bond_order": 0.57, "charge": -0.62, "hydrogen_bonds_accepted": 0, "angle_from_the_leaving_atom": 165}, {"atoms": "Zr6–O12", "group": "OH₂", "length_ang": 2.276, "bond_order": 0.34, "charge": -0.73, "hydrogen_bonds_accepted": 0, "angle_from_the_leaving_atom": 84}]}], "ways_into_side_wells": [{"from": "the reactants' complex", "to": "intermediate 2", "point": "saddle 3", "what": "Between the two ends of its descents, Zr6–Cl10 forms.", "unstable_mode_per_cm": "61i", "that_mode_mostly_changes": ["Zr6–Cl10"], "free_energy_at_25_C_kJ_per_mol": {"ωB97M-V": -99.1, "PBE0-D3(BJ)": -70.0, "r²SCAN-D4": -85.5, "LC-ωPBE-D3(BJ)": -89.7, "ωB97M-V in C-PCM": -139.3}, "energy_without_thermal_terms_by_ωB97M-V_kJ_per_mol": -169.6, "centre": "Zr6", "centre's_charge": 1.87, "centre's_neighbours": [{"atoms": "Zr6–O5", "group": "O(Zr), which leaves", "length_ang": 1.963, "bond_order": 0.89, "charge": -0.81, "hydrogen_bonds_accepted": 0}, {"atoms": "Zr6–F7", "group": "F", "length_ang": 1.967, "bond_order": 0.71, "charge": -0.56, "hydrogen_bonds_accepted": 0, "angle_from_the_leaving_atom": 111}, {"atoms": "Zr6–F8", "group": "F", "length_ang": 1.978, "bond_order": 0.67, "charge": -0.58, "hydrogen_bonds_accepted": 0, "angle_from_the_leaving_atom": 131}, {"atoms": "Zr6–F9", "group": "F", "length_ang": 1.978, "bond_order": 0.7, "charge": -0.57, "hydrogen_bonds_accepted": 0, "angle_from_the_leaving_atom": 101}, {"atoms": "Zr6–Cl10", "group": "Cl", "length_ang": 3.522, "bond_order": 0.11, "charge": -0.73, "hydrogen_bonds_accepted": 2, "angle_from_the_leaving_atom": 72}, {"atoms": "Zr6–O12", "group": "OH₂", "length_ang": 2.294, "bond_order": 0.32, "charge": -0.73, "hydrogen_bonds_accepted": 0, "angle_from_the_leaving_atom": 84}]}], "net_reaction": {"about": "That bond's reaction with the neutral reagent, between separate molecules in the continuum with no explicit water, each at 1 mol/L but for water, which is pure. Against eight measured equilibria, ωB97M-V's net reactions are 28 kJ/mol (109%) too favourable for the four in which HF replaces a borate's OH, and 6 (47%) off on average for the rest.", "smiles": "Cl + [OH][Zr]([OH])([OH])[O][Zr]([F])([F])[F] >> [F][Zr]([F])([F])[Cl] + [OH][Zr]([OH])([OH])[OH]", "free_energy_at_25_C_kJ_per_mol": {"ωB97M-V": -3.2, "PBE0-D3(BJ)": -5.3, "r²SCAN-D4": -5.5, "LC-ωPBE-D3(BJ)": -0.1, "CCSD(T)": -0.1, "ωB97M-V in C-PCM": 0.4}, "energy_without_thermal_terms_by_ωB97M-V_kJ_per_mol": 6.1}, "other_saddles_or_held_points": {"about": "These are the structures' own B3LYP-D4 energies, with no thermal terms, above the reactants' complex. None is on the paths above.", "list": [{"between": ["the products' complex", "an intermediate with the bond whole, and a new group other than water on the metal"], "is_a_saddle": true, "energy_kJ_per_mol": 50.5, "changing_bonds_ang": ["O–Zr 3.12"]}, {"between": ["intermediate 1", "an intermediate with the bond whole, and a new group other than water on the metal"], "is_a_saddle": true, "energy_kJ_per_mol": 64.6, "changing_bonds_ang": ["O–H 1.62", "Zr–O 2.45", "O–H 1.24", "O–H 1.19"]}]}, "starts_in_the_search": 11038, "series": ["MF₃–OM(OH)₃, in which what changes is the element M", "ZrF₃–OZr(OH)₃ with each etchant"], "structures_ang": {"the separate cluster": ["O -1.064 2.371 -0.874", "Zr -0.088 0.650 -0.925", "O -1.231 -0.788 -1.661", "O 1.589 0.821 -1.964", "O 0.393 0.141 0.952", "Zr 0.388 -1.192 2.327", "F 1.721 -0.667 3.659", "F -1.405 -1.240 3.106", "F 0.851 -2.907 1.510", "H -1.954 2.585 -1.188", "H -1.088 -1.344 -2.441", "H 1.889 1.569 -2.501"], "the reactants' complex": ["O -0.783 1.850 -0.403", "Zr -0.789 0.094 0.580", "O -1.528 -1.232 2.222", "O -2.985 -0.025 0.188", "O 0.089 -0.957 -0.761", "Zr 1.779 -0.837 -1.869", "F 3.498 -0.077 -2.580", "F 0.997 -1.251 -3.640", "F 2.461 -2.671 -1.569", "Cl -4.520 -1.540 2.288", "O 0.796 0.415 1.776", "O 1.158 1.343 -2.139", "O 2.742 -0.205 0.101", "H -1.063 2.732 -0.119", "H -1.058 -1.287 3.069", "H -3.631 -0.477 0.809", "H 1.827 2.037 -2.239", "H 0.882 0.634 2.714", "H 2.127 0.071 0.844", "H -2.501 -1.409 2.390", "H 3.510 0.386 0.116", "H -3.446 0.712 -0.243", "H 0.440 1.695 -1.535"], "saddle 1": ["O -0.201 -2.807 -1.259", "Zr -0.139 -0.819 -1.315", "O 1.877 -0.461 -1.292", "O -0.262 1.460 -0.849", "O -0.093 -0.856 0.928", "Zr 0.571 0.422 2.414", "F -0.868 0.011 3.685", "F 0.552 2.371 2.495", "F 1.892 -0.341 3.623", "Cl -2.568 1.768 1.155", "O -2.357 -0.568 -0.782", "O 2.264 0.675 0.975", "O -0.590 -0.548 -3.197", "H -0.025 -3.399 -0.514", "H 2.332 -0.056 -2.045", "H -0.981 1.727 -0.215", "H 2.861 1.438 0.956", "H -2.567 0.149 -0.118", "H -1.049 -0.127 -3.933", "H 2.227 0.255 0.045", "H -0.462 -1.692 1.261", "H 0.559 1.842 -0.496", "H -2.973 -0.444 -1.522"], "intermediate 1": ["O 0.587 0.289 2.037", "Zr 0.521 1.391 0.316", "O -0.170 3.079 1.109", "O -1.687 1.013 -0.129", "O 0.606 -0.540 -0.762", "Zr -0.229 -2.491 -0.615", "F 1.609 -3.216 -0.825", "F -2.025 -1.558 -0.351", "F -0.645 -2.772 -2.524", "Cl -1.162 -4.687 0.139", "O 2.427 1.831 0.049", "O 0.134 -2.176 1.568", "O 0.273 2.255 -1.835", "H 0.279 0.633 2.888", "H -1.052 3.404 1.331", "H -2.337 1.450 0.443", "H 1.021 2.164 -2.448", "H 1.391 -0.530 -1.335", "H -0.520 2.006 -2.338", "H -0.392 -2.606 2.260", "H 0.308 -1.205 1.851", "H -1.953 0.061 -0.209", "H 3.015 2.207 -0.619"], "saddle 2": ["O -2.968 1.084 0.405", "Zr -1.461 0.138 -0.460", "O -2.079 0.072 -2.342", "O -0.761 -0.416 1.665", "O -0.056 1.554 -0.550", "Zr 2.884 0.950 0.613", "F 4.581 0.686 1.536", "F 1.877 -0.283 1.859", "F 1.805 2.452 1.334", "Cl 3.861 2.515 -1.081", "O -2.548 -1.909 -0.133", "O 2.568 -0.419 -0.843", "O 0.159 -1.390 -0.814", "H -3.324 1.246 1.287", "H -1.866 -0.433 -3.138", "H 0.218 -0.408 1.804", "H 2.861 -0.288 -1.758", "H -2.459 -2.325 0.740", "H 1.114 -1.063 -0.874", "H 0.039 -2.115 -1.446", "H 0.198 2.167 0.157", "H -1.145 0.117 2.380", "H -3.497 -1.931 -0.343"], "the products' complex": ["O -1.499 -0.784 -1.243", "Zr -0.429 -2.054 -0.036", "O -1.360 -3.441 1.073", "O -1.369 -0.641 1.534", "O 1.305 -1.255 0.708", "Zr 0.241 2.866 0.030", "F -0.948 4.258 -0.693", "F 0.865 3.939 1.552", "F -1.320 1.927 0.883", "Cl 2.121 3.523 -1.476", "O 0.346 -3.198 -1.401", "O 1.505 1.286 0.943", "O -0.143 1.367 -1.550", "H -1.834 -1.100 -2.096", "H -1.261 -4.389 0.900", "H -1.374 0.326 1.333", "H 0.470 1.216 -2.286", "H 2.152 -1.632 0.424", "H -0.717 0.521 -1.446", "H 2.149 1.474 1.643", "H 1.432 0.268 0.842", "H -1.067 -0.730 2.452", "H 0.734 -3.746 -2.091"], "intermediate 2": ["O 1.028 1.861 2.072", "Zr 0.238 0.383 1.024", "O 1.859 -0.919 2.018", "O -0.296 -1.739 0.360", "O 1.067 0.556 -0.739", "Zr 0.665 0.278 -2.671", "F 1.297 2.104 -3.198", "F 2.350 -0.585 -3.272", "F -0.132 -1.578 -2.228", "Cl -0.485 0.060 -4.974", "O -1.566 1.111 0.452", "O -1.367 1.160 -2.143", "O -0.924 -0.403 2.895", "H 1.288 2.059 2.981", "H 2.702 -0.512 2.275", "H -0.308 -1.815 -0.632", "H -0.511 -1.083 3.453", "H 2.067 -1.795 1.654", "H -1.853 -0.666 2.792", "H -1.590 1.186 -1.159", "H -2.173 0.944 -2.635", "H -1.103 -2.158 0.699", "H -2.250 1.550 0.976"], "saddle 3": ["O 0.575 1.991 -0.636", "Zr -0.271 0.820 0.785", "O -1.533 -0.812 1.786", "O -2.311 1.874 0.614", "O 1.140 -0.552 0.739", "Zr 2.161 -1.658 -0.521", "F 4.069 -1.181 -0.501", "F 1.591 -2.611 -2.158", "F 2.506 -3.258 0.590", "Cl -0.998 -3.148 -0.072", "O 0.014 1.812 2.460", "O 1.978 0.163 -1.904", "O -1.270 -0.250 -1.031", "H 0.216 2.781 -1.065", "H -2.484 -0.652 1.904", "H -3.020 1.497 0.068", "H 2.690 0.449 -2.496", "H -0.332 2.512 3.027", "H -1.257 -1.238 -0.915", "H -1.448 -1.693 1.323", "H -0.807 -0.075 -1.867", "H -2.735 2.252 1.402", "H 1.524 0.979 -1.532"]}, "run_times": ["search by a learned potential (OrbMol-v2) plus a model of solvation, 7 runs (11 to 23 atoms): 78 to 1,468 s each on 16 vCPUs (AMD EPYC, Intel Xeon).", "convergence of saddles, with the descents to their ends, by B3LYP-D4 in C-PCM water, in PySCF, 5 runs (23 atoms): 1,029 to 1,335 s each on 16 vCPUs (AMD EPYC, Intel Xeon).", "relaxation of the lowest candidates by B3LYP-D4 in C-PCM water, in PySCF, 5 runs (23 atoms): 405 to 1,176 s each on 16 vCPUs (AMD EPYC, Intel Xeon).", "vibrations by B3LYP-D4 in C-PCM water, in PySCF, 8 runs (23 atoms): 606 to 908 s each on 32 vCPUs (AMD EPYC, Intel Xeon).", "def2-TZVPD single points in PySCF, in four functionals in SMD water, and in ωB97M-V also in C-PCM and a vacuum, 10 runs (23 atoms): 578 to 893 s each on 8 vCPUs (AMD EPYC, Intel Xeon).", "relaxation of the lowest candidates by B3LYP-D4 in C-PCM water, in PySCF (12 atoms): 919 s on 8 vCPUs (AMD EPYC).", "vibrations by B3LYP-D4 in C-PCM water, in PySCF (12 atoms): 248 s on 16 vCPUs (AMD EPYC).", "relaxation of the lowest candidates by B3LYP-D4 in C-PCM water, in PySCF, 4 runs (2 to 11 atoms): 16 to 324 s each on 4 vCPUs (AMD EPYC, Intel Xeon).", "vibrations by B3LYP-D4 in C-PCM water, in PySCF, 4 runs (2 to 11 atoms): 7 to 170 s each on 4 vCPUs (AMD EPYC).", "search by a learned potential (OrbMol-v2) plus a model of solvation, 3 runs (2 to 9 atoms): 9 to 228 s each on 4 vCPUs (AMD EPYC).", "def2-TZVPD single points in PySCF, in four functionals in SMD water, and in ωB97M-V also in C-PCM and a vacuum, 5 runs (2 to 12 atoms): 9 to 476 s each on 4 vCPUs (AMD EPYC)."]}